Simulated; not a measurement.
{"step": "SiCl3CH3* → CH3* + SiCl3*", "face": "W(110)", "about": "Part of a network of reactions for the thermal atomic layer deposition of W on itself. The slab was cut from the crystal at rev-vdW-DF2's lattice (a = 3.172 Å), and is 6.7 Å thick, with its lowest 50% of atoms held. In rev-vdW-DF2's tests of this slab with Cl, CO and an adatom, a finer k-mesh than the energies' moved an energy of adsorption by up to 0.04 eV (2.1%), a wider cell (where the site was the same) by 0.010 eV (0.5%), and more held layers by 0.02 eV (0.8%), where the percentages are of those energies' mean size.", "method": "Plane-wave PAW DFT in our DFT code. rev-vdW-DF2 made the structures and vibrations, from starts that learned potentials proposed, and r²SCAN+rVV10, optB88-vdW and RPBE are single points on those structures. optB88-vdW is close kin to rev-vdW-DF2, so their agreement shows little, and RPBE has no dispersion, so it binds large fragments too weakly. A star marks what is adsorbed. Each fragment is alone in its cell on a clean face, where a film that grows is crowded and rough. Energies are electronic, with no zero-point energy unless they say so. The slab is W64, with its lowest 32 atoms held, in a cell of 1.14 nm² by 25 Å, with a dipole correction. Its k-mesh is 3×3 for structures and 3×3 for energies, which are extrapolated from a Gaussian smearing of 0.2 eV. Each energy had a search for lower electronic states. rev-vdW-DF2's also tested for a magnet, and the other methods have spin only where it found one. Wavenumbers are with the slab held still, so by the reduced mass the stretch of a bond to one of its atoms is too low, by up to about half where that atom is much the lighter. Reactants and products are each at their lowest found, and apart, from runs that aren't among those timed here. For a metal complex that any cycle doses, a whole silane, H2, O2, O3 and N2O, that is only among the forms in which it lands from the gas. Free molecules and solids were relaxed in rev-vdW-DF2 too, in cells and meshes of their own, and each method has one cutoff for them and the slab. Atoms count as bonded within 1.22 times the sum of their covalent radii plus 0.1 Å, and hollows of different stacking aren't told apart.", "search": "The learned potential PET-MAD began 36 scans and 80 guesses with the bonds half made, and refined the lowest. Another learned potential climbed from 32 copies of the lowest tops. DFT tried 6 of the lowest paths, and a lower one may exist. Moves between sites and conformers are taken to be faster than the step. One calculator jumped between all these structures, which is the likely cause of any warning on its trajectory's energy.", "known_errors": ["Against 15 barriers of small molecules on Ru, Rh, Ir and NiAl, derived from measurements (three are those of functionals that match molecular beams, one of them RPBE), the mean absolute error was 0.41 eV (46% of the mean size) in rev-vdW-DF2, 0.50 (55%) in r²SCAN+rVV10, 0.35 (39%) in optB88-vdW and 0.16 (18%) in RPBE. On average rev-vdW-DF2 put the 7 from the gas 0.56 eV (77%) too low, the 5 splittings on the surface 0.29 eV (31%) too low and the 3 recombinations 0.28 eV (22%) too high. In rev-vdW-DF2, 29 differences between them of over 0.2 eV (0.87 on average) were 58% off, and 86% had the right sign. So rev-vdW-DF2 missed our pass mark (0.2 eV and 25%, with differences under 50% off and 85% right in sign). RPBE met it. Trends between faces are barely tested. No measured case had a halogen, a precursor or a large ligand, or was on Mo or a silicide.", "A random 162 steps were searched again on PET-MAD alone, about three times as hard and from another seed. In rev-vdW-DF2 its top was over 0.1 eV lower (about 14% of a typical barrier) in 24, and that much higher in 11. Only 10 of the lower ones were converged saddles that lead to the products, and those were at most 0.5 eV lower.", "As a test of the program alone, VASP made r²SCAN+rVV10 single points on the same structures for 1099 steps of smaller fragments without spin. Its barriers differed from our DFT code's by a mean 0.004 eV (0.6% of their mean size), and by at most 0.03."], "outcome": "On the lowest proposed path DFT couldn't converge this step's saddle, so the barrier is only an estimate, which may be too high or too low. The top is no stationary point: DFT relaxed it with its reacting coordinates held where PET-MAD's path was highest, and with springs on any other bond within the adsorbate that was about to part. ", "reaction_energy_eV": {"rev-vdW-DF2": -1.67, "r²SCAN+rVV10": -1.85, "optB88-vdW": -1.49, "RPBE": -1.3, "range": "0.55 eV, 35% of their mean size (0.36 eV without RPBE)", "signs": "agree"}, "in_rev-vdW-DF2": {"apart": {"SiCl3CH3*": "Cl to 1 W (×2)", "CH3*": "C to 3 W", "SiCl3*": "Cl to 1 W (×2); Si to 3 W"}, "at_the_top": {"bonds_to_the_slab_Å": {"Cl6–W(s)": [2.74], "Cl8–W(s)": [2.73]}, "own_bonds_Å": {"C1–H2": 1.11, "C1–H3": 1.1, "C1–H4": 1.1, "C1–Si5": 1.9, "Si5–Cl6": 2.09, "Si5–Cl7": 2.05, "Si5–Cl8": 2.09}, "bader_charge_e": -0.1, "bader_charges_e": {"C1": -0.75, "H2": 0.03, "H3": 0.05, "H4": 0.06, "Si5": 2.73, "Cl6": -0.75, "Cl7": -0.72, "Cl8": -0.75}, "work_function_eV": {"clean": 5.02, "with_it": 4.25}, "d_band_centre_of_the_bonded_atoms_when_clean_eV": 0.0, "largest_move_of_a_slab_atom_Å": 0.06, "wavenumbers_cm-1": "36 38 57 64 78 80 118 161 169 199 205 223 385 485 537 661 767 784 1214 1363 1382 2844 2985 3042", "structure_Å": "C1 0.00 0.00 3.49; H2 0.37 -0.33 2.50; H3 0.64 -0.45 4.27; H4 -1.04 -0.34 3.62; Si5 0.09 1.89 3.65; Cl6 -1.53 2.86 2.76; Cl7 0.10 2.47 5.61; Cl8 1.81 2.70 2.78; W(s) -1.20 2.65 0.05; W(s) 1.57 2.67 0.06"}}, "notes": ["SiCl3CH3* is taken as it lands from the gas, with no full bond from its Si to the slab. A form with one may be much lower, and may be the one in which it lands on another face.", "Another path has a saddle in rev-vdW-DF2, at +1.51 eV from this top.", "Past the top further bonds part, to give CH3* + SiCl* + 2 Cl*, so the path doesn't end at the equation's products, and any backward rate follows only from detailed balance.", "In RPBE the reactant lies above the free molecule at this structure, so that method's rates here mean little."], "run_times": ["a search for a fragment's poses with the learned potential PET-MAD (72 atoms): 262 s on 16 vCPUs (Intel Xeon).", "a search for a step's saddles with the learned potential PET-MAD (72 atoms): 1,903 s on 16 vCPUs (Intel Xeon).", "rev-vdW-DF2 search for a saddle and its ends in our DFT code, with the learned potential PET-MAD choosing the steps, 2 runs (72 atoms): 4,536 to 13,850 s each on 16 vCPUs (Intel Xeon).", "rev-vdW-DF2 relaxation of a slab in our DFT code (64 atoms): 78 s on 16 vCPUs (Intel Xeon).", "rev-vdW-DF2 single point on a slab in our DFT code, with a search for lower electronic states, 3 runs (64 to 72 atoms): 122 to 427 s each on 16 vCPUs (AMD EPYC, Intel Xeon).", "r²SCAN+rVV10 single point on a slab in our DFT code, with a search for lower electronic states, 2 runs (64 to 72 atoms): 151 to 230 s each on 16 vCPUs (AMD EPYC).", "optB88-vdW single point on a slab in our DFT code, with a search for lower electronic states, 2 runs (64 to 72 atoms): 45 to 191 s each on 16 vCPUs (AMD EPYC, Intel Xeon).", "RPBE single point on a slab in our DFT code, with a search for lower electronic states, 2 runs (64 to 72 atoms): 29 to 55 s each on 16 vCPUs (AMD EPYC).", "searches for saddles and their ends with a learned potential, and not DFT (72 atoms): 35 s on one shared H100.", "rev-vdW-DF2 force constants of an adsorbate by finite differences in our DFT code, 2 runs (72 atoms): 957 to 979 s each on 16 vCPUs (AMD EPYC, Intel Xeon)."]}